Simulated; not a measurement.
{"formula": "Ca3AgAl8", "space_group": "R3m", "property": "relaxed structure and formation energy", "method": {"name": "r²SCAN", "program": "dft", "known_error": "On alloys and other crystals with few anions or none in our tests, it missed measured formation enthalpies by 0.05 eV per atom and volumes by 1.5% on average. Its competing phases and elements may have used any of our builds. Put on one zero, their energies agreed within 0.13 meV per atom in nine of ten, but about one magnetic run in fifty ended in another state."}, "notes": ["A learned potential took the relaxation's first steps, and DFT finished it. No distortion of lower symmetry was looked for, except any that an order of spins or orbitals brings, so the crystal may be unstable against one.", "The hull is built from a list of measured and predicted phases of these elements, in the same method. Most of those were relaxed by a learned potential and then loosely by DFT, which in a few left the potential's cell as it was.", "In our tests the cohesive energies of 22 transition metals missed by 0.4 eV per atom on average, and a compound carries its elements' errors in proportion.", "The states at the Fermi level are averaged over about 0.1 eV.", "A label such as Ca1 counts that element's sites, in the structure's order.", "The formation energy is relative to fcc Ca, fcc Ag and fcc Al.", "Our list of phases has no other structure of this formula, so none was compared."], "structure": {"cell": {"a": 5.599, "c": 27.18}, "sites": [["Ca", "3a", 0, 0, 0], ["Ca", "3a", 0, 0, 0.1273], ["Ca", "3a", 0, 0, 0.5069], ["Ag", "3a", 0, 0, 0.6465], ["Al", "3a", 0, 0, 0.3148], ["Al", "3a", 0, 0, 0.8139], ["Al", "9b", 0.1644, 0.8356, 0.3979], ["Al", "9b", 0.1673, 0.8327, 0.8982]], "relaxed_in": "r²SCAN", "before_relaxation": {"source": "a calculated one from the Alexandria database", "space_group": "R3m", "cell": {"a": 5.633, "c": 27.152}, "sites": [["Ca", "3a", 0, 0, 0], ["Ca", "3a", 0, 0, 0.127], ["Ca", "3a", 0, 0, 0.5074], ["Ag", "3a", 0, 0, 0.6422], ["Al", "3a", 0, 0, 0.3147], ["Al", "3a", 0, 0, 0.8137], ["Al", "9b", 0.1651, 0.8349, 0.3975], ["Al", "9b", 0.167, 0.833, 0.8983]]}}, "values": {"formation_energy_eV_per_atom": -0.208, "energy_above_hull_meV_per_atom": 108, "cohesive_energy_eV_per_atom": 3.36, "band_gap_eV": 0.0, "states_at_fermi_level_per_eV_per_atom": 0.47, "unenhanced_sommerfeld_coefficient_mJ_per_K2_per_mol_of_atoms": 1.11, "density_g_per_cm3": 3.0, "volume_Å3_per_atom": 20.49, "magnetic_order": "none", "dimensions_of_bonding": 3, "is_polar": true, "nearest_neighbours_Å": {"Al–Al": 2.76, "Ag–Al": 2.83, "Ca–Al": 3.21}, "neighbours": {"Ca1": "12 Al (3 at 3.21, 3 at 3.27 and 6 at 3.30 Å), 3 Ag at 3.28 Å and 1 Ca at 3.46 Å", "Ca2": "12 Al (3 at 3.26 and 9 at 3.28 Å) and 4 Ca (1 at 3.46 and 3 at 3.47 Å)", "Ca3": "12 Al (6 at 3.21, 3 at 3.31 and 3 at 3.36 Å), 3 Ca at 3.47 Å and 1 Ag at 3.79 Å", "Ag": "12 Al (3 at 2.83, 3 at 3.23 and 6 at 3.57 Å) and 4 Ca (3 at 3.28 and 1 at 3.79 Å)", "Al1": "6 Al (3 at 2.77 and 3 at 2.78 Å), 3 Ag at 3.23 Å and 3 Ca at 3.27 Å [icosahedron]", "Al2": "6 Al (3 at 2.78 and 3 at 2.81 Å) and 6 Ca (3 at 3.28 and 3 at 3.31 Å) [icosahedron]", "Al3": "6 Al at 2.76 to 2.84 Å, 1 Ag at 2.83 Å and 5 Ca (2 at 3.28, 2 at 3.30 and 1 at 3.36 Å) [icosahedron]", "Al4": "6 Al (1 at 2.78, 2 at 2.79 and 3 at 2.81 Å) and 4 Ca (3 at 3.21 and 1 at 3.26 Å)"}, "lowest_mixture_of_other_formulas": [{"formula": "Ca2AgAl7", "space_group": "P4mm", "share_of_atoms": 0.5, "formation_energy_eV_per_atom": -0.278, "structure_is_by_analogy": true}, {"formula": "CaAl2", "space_group": "Fd-3m", "share_of_atoms": 0.3, "formation_energy_eV_per_atom": -0.363, "structure_is_from": "the Materials Project"}, {"formula": "Ca3Ag2Al7", "space_group": "R-3m", "share_of_atoms": 0.2, "formation_energy_eV_per_atom": -0.338, "structure_is_from": "the Materials Project"}], "energy_above_that_mixture_meV_per_atom": 108}, "notes_on_the_results": {"notes": ["No moments survive from a start with parallel spins. The first, coarse run had moments, which died in the relaxation."]}, "run_times": {"relaxation_and_ground_state": ["The learned potential PET-MAD, first guess at the structure, which DFT may not use (12 atoms): 15 s on 4 vCPUs (AMD EPYC).", "r²SCAN single point, 4 runs (12 atoms): from 19 s (196 k-points, light settings) to 38 s (196 k-points, spin-polarised, light settings) on 4 vCPUs (Intel Xeon), summing to 1.9 min.", "r²SCAN relaxation, 3 runs (12 atoms): from 26 s (392 k-points, 4 steps) to 28 s (196 k-points, spin-polarised, 5 steps) on 16 vCPUs (Intel Xeon), summing to 81 s.", "r²SCAN single point with band energies (12 atoms, 196 k-points, bands at 98 k-points): 22 s on 16 vCPUs (Intel Xeon).", "Together these used 36 vCPU-minutes."]}}